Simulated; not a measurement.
{"formula": "ThSi", "space_group": "Pnma", "property": "relaxed structure and ground state", "method": {"name": "r²SCAN+rVV10", "program": "dft", "spin_orbit_shift_from": {"band gap": "r²SCAN+rVV10+SOC", "formation energy": "r²SCAN+rVV10+SOC"}, "in_general": "The crystal is relaxed with density functional theory in a plane-wave PAW code, using r²SCAN+rVV10, with spin. That is r²SCAN, a meta-GGA functional, with the nonlocal rVV10 term for dispersion forces. DFT starts from a learned potential's guess (PET-MAD or PET-OMat) where that lies near the starting structure, and from the starting structure too where the guess goes far. A few collinear magnetic orders are tried wherever a moment survives, and the relaxation keeps the starting symmetry unless such an order lowers it. All this is at 0 K, for perfectly ordered crystals, without zero-point energy, spin–orbit coupling or a Hubbard U."}, "notes": ["Thorium has no stable isotope, so this crystal is radioactive."], "values": {"volume_Å3_per_atom": 24.17, "density_g_per_cm3": 8.94, "formation_energy_eV_per_atom": -0.726, "cohesive_energy_eV_per_atom": 6.31, "band_gap_eV": 0.0, "formation_energy_with_spin_orbit_eV_per_atom": -0.744, "band_gap_with_spin_orbit_eV": 0.0, "magnetic_order": "none"}, "structure": {"cell": {"a": 7.974, "b": 4.109, "c": 5.9}, "sites": [["Th", "4c", 0.1797, 0.25, 0.1229], ["Si", "4c", 0.0378, 0.25, 0.6258]], "relaxed_in": "r²SCAN+rVV10", "starting_structure": "a measured one from the Crystallography Open Database", "before_relaxation": {"space_group": "Pnma", "cell": {"a": 7.88, "b": 4.15, "c": 5.89}, "sites": [["Th", "4c", 0.18, 0.25, 0.13], ["Si", "4c", 0.03, 0.25, 0.61]]}}, "measured": ["Measured at an unlisted temperature: a = 7.880 Å, b = 4.150 Å and c = 5.890 Å (Jacobson et al., Journal of the American Chemical Society 78, 4850, 1956; COD 4124657). The relaxed volume is 0.4% larger. In the measured cell, the relaxed fractional coordinates put every atom within 0.12 Å of its measured place. One Si atom's 2 nearest Si in the measured crystal lie at a mean of 2.49 Å, and in the relaxed one the same atoms lie at a mean of 2.61 Å. Either the calculation or the measurement may be at fault, since published coordinates are often much less sure than the cell."], "notes_on_the_results": {"notes": ["Relaxed ThSi: space group Pnma, 8 atoms in the primitive cell, 24.17 Å³ per atom, 8.94 g/cm³", "Neighbours: Th has 7 Si at 3.05 to 3.21 Å and 6 Th (4 at 3.77 and 2 at 3.81 Å). Si has 2 Si at 2.61 Å (104° apart) and 7 Th at 3.05 to 3.21 Å.", "Formation energy: −0.726 eV per atom, from fcc Th (space group Fm-3m) and Si (space group Fd-3m).", "Cohesive energy: 6.31 eV per atom, from free atoms. The elements' own are Th 6.35, Si 4.82. Th's measured enthalpy of sublimation is 6.2 eV (the OECD NEA's Chemical Thermodynamics). The method's error in an element's own can carry over to a compound's. The calculated values leave out spin–orbit coupling, which raises the cohesive energy of this crystal by 0.01 eV per atom, to 6.32. That estimate combines the change in its formation energy with those in the elements' own cohesive energies.", "Magnetism: no moments. No lower state came from starting with parallel or opposed spins.", "Band gap (r²SCAN+rVV10): none, so it is a metal. The density of states at the Fermi level, averaged over about 0.1 eV, is 0.55 per eV per atom.", "In r²SCAN+rVV10 it is a metal with spin–orbit coupling and without it. The coupling lowers the density of states at the Fermi level by 0.04 per eV per atom, to 0.51.", "In r²SCAN+rVV10 the coupling lowers the formation energy by 0.018 eV per atom, to −0.744."]}, "run_times": {"this_calculation": ["r²SCAN+rVV10 single point, 8 runs (8 atoms): from 9 s (180 k-points, light settings) to 31 s (180 k-points, spin-polarised, light settings) on 4 vCPUs, summing to 2.6 min.", "r²SCAN+rVV10 single point, 4 runs: from 7 s (8 atoms, 480 k-points) to 14 s (16 atoms, 90 k-points, spin-polarised, light settings) on 16 vCPUs, summing to 37 s.", "r²SCAN+rVV10 relaxation (8 atoms, 210 k-points, 6 steps): 9 s on 16 vCPUs (AMD EPYC).", "r²SCAN+rVV10 single point with band energies (8 atoms, 240 k-points, bands at 212 k-points): 9 s on 16 vCPUs (AMD EPYC).", "r²SCAN+rVV10 single point with density of states (8 atoms, 108 k-points, 864-point k-mesh for the density of states): 8 s on 16 vCPUs (Intel Xeon).", "r²SCAN+rVV10+SOC single point with density of states (8 atoms, 108 k-points, 864-point k-mesh for the density of states): 27 s on 16 vCPUs (AMD EPYC).", "Together these used 34 vCPU-minutes."]}}